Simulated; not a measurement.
{"material": "amorphous Al₀.₉Ga₀.₁O₀.₉₁N₀.₃₉ on GaN", "family": "amorphous insulators on GaN and silicon carbide", "design": {"channel": "GaN", "host": "Al", "guest": "Ga", "share": 0.1, "nitrogen": 0.3}, "what": "one periodic stack of amorphous Al₀.₉Ga₀.₁O₀.₉₁N₀.₃₉ and GaN(0001), with two interfaces", "formula": "Al54Ga126H18N146O60", "method": "Quenched from the melt with the learned potential PET-MAD, and partly relaxed in r²SCAN with the channel's inner planes held. The barriers use this stack's line-up, HSE06 edges for the channel, and dielectric-dependent PBE0 edges for the vibrating glass. The channel is two mirrored halves, whose backs are capped with hydrogen and face each other across a gap.", "check_against_measurements": {"summary": "Barriers for holes were compared with 18 photoemission values from three groups, mostly of simple oxides on GaN. A change of insulator within one group's values was 0.63 eV off, against 1.03 eV for predicting no change, but among the metal oxides alone it was hardly better than predicting no change. Barriers for electrons failed the same check (1.6 eV off, no better than no change), and oxynitrides, the interface's own dipole and the other properties are unchecked.", "properties": {"barrier for holes": {"bar": "missed, with an error in a change of 0.63 eV, where 0.5 was allowed and predicting no change gives 1.03", "least_change_taken_as_resolved": "0.65 eV"}}, "failed": {"barrier for electrons": "an error in a change of 1.63 eV, against a bar of 0.50 and 1.60 for predicting no change"}}, "known_limit": "Against 12 measured cases on GaN and SiC, ten of this method's conduction edges were within about 0.8 eV, as often high as low. MgO's was about 3 eV too low, and that of an oxide of Al and Ti 1.5 eV too high. So a change in the barrier for electrons between insulators was no better than predicting none.", "caveats": ["By our own rule, a cell is partly crystallised if its cations' strongest Bragg peak is over half a perfect crystal's. Glassy ones have 0.15 to 0.4 of it, and some lie between.", "The hybrid's gaps of these glasses can miss those of real films by about 2 eV either way. Silica's is 9.9 eV against a measured 8.9 (Afanas'ev and Stesmans, 2000), and MgO's barriers on GaN are 2.3 eV for holes and 0.1 for electrons, against a measured 1.2 and 2.8 (Supardan and colleagues, 2019)."], "against_photoemission": "This very pair wasn't compared. In the check's Al₂O₃ on GaN, the insulator's conduction edge over the channel's valence edge is 0.13 eV above the median of 3 series of measurements (whose values span 0.8 eV), and the barrier for holes is within 0.1 eV of the median of 2 series of measurements (whose values span 0.8 eV). Nitrogen moves the valence edge, and this design may miss by another amount.", "quench_ps": 13.8, "partly_crystallised": false, "strongest_bragg_peak_of_the_cations": 0.209, "barriers_ev": {"electrons": 2.267, "holes": -0.303}, "r2scan_gap_at_one_k_point_ev": 0.141, "largest_force_left_ev_angstrom": 0.055, "structure_from_learned_potential": {"lattice_angstrom": [[9.567, 5.524, 0.0], [-9.567, 5.524, 0.0], [0.0, 0.0, 46.292]], "sites_fractional": [["Ga", 0.9978, 0.504, 0.6043], ["Ga", 0.1645, 0.838, 0.6056], ["Ga", 0.0013, 0.013, 0.6082], ["Ga", 0.1694, 0.3472, 0.6078], ["Ga", 0.3338, 0.6745, 0.6061], ["Ga", 0.3317, 0.1744, 0.6087], ["Ga", 0.5057, 0.4961, 0.6077], ["Ga", 0.6688, 0.839, 0.6067], ["Ga", 0.4969, 0.0019, 0.6038], ["Ga", 0.6633, 0.331, 0.6045], ["Ga", 0.828, 0.6681, 0.6076], ["Ga", 0.835, 0.1755, 0.6052], ["N", 0.166, 0.6709, 0.5919], ["N", 0.3301, 0.0059, 0.5925], ["N", 0.1675, 0.1777, 0.5931], ["N", 0.3408, 0.5081, 0.5945], ["N", 0.5011, 0.8355, 0.5922], ["N", 0.4965, 0.3306, 0.5912], ["N", 0.6646, 0.6691, 0.5936], ["N", 0.8348, 0.0063, 0.5923], ["N", 0.6659, 0.1656, 0.5906], ["N", 0.8299, 0.5028, 0.5924], ["N", 0.9955, 0.8389, 0.5938], ["N", 0.0033, 0.3411, 0.5917], ["Ga", 0.1669, 0.6674, 0.5497], ["Ga", 0.3328, 0.0017, 0.5501], ["Ga", 0.167, 0.168, 0.5508], ["Ga", 0.3346, 0.5006, 0.5509], ["Ga", 0.5006, 0.8333, 0.5498], ["Ga", 0.4986, 0.3322, 0.5498], ["Ga", 0.6663, 0.6667, 0.5507], ["Ga", 0.8341, 0.0008, 0.5502], ["Ga", 0.667, 0.1664, 0.5492], ["Ga", 0.8325, 0.5004, 0.5499], ["Ga", 0.9988, 0.8343, 0.5508], ["Ga", 0.0009, 0.3338, 0.5497], ["N", 0.0, 0.5, 0.5362], ["N", 0.1667, 0.8333, 0.5362], ["N", 0.0, 0.0, 0.5362], ["N", 0.1667, 0.3333, 0.5362], ["N", 0.3333, 0.6667, 0.5362], ["N", 0.3333, 0.1667, 0.5362], ["N", 0.5, 0.5, 0.5362], ["N", 0.6667, 0.8333, 0.5362], ["N", 0.5, 0.0, 0.5362], ["N", 0.6667, 0.3333, 0.5362], ["N", 0.8333, 0.6667, 0.5362], ["N", 0.8333, 0.1667, 0.5362], ["Ga", 0.0, 0.5, 0.4939], ["Ga", 0.1667, 0.8333, 0.4939], ["Ga", 0.0, 0.0, 0.4939], ["Ga", 0.1667, 0.3333, 0.4939], ["Ga", 0.3333, 0.6667, 0.4939], ["Ga", 0.3333, 0.1667, 0.4939], ["Ga", 0.5, 0.5, 0.4939], ["Ga", 0.6667, 0.8333, 0.4939], ["Ga", 0.5, 0.0, 0.4939], ["Ga", 0.6667, 0.3333, 0.4939], ["Ga", 0.8333, 0.6667, 0.4939], ["Ga", 0.8333, 0.1667, 0.4939], ["N", 0.1667, 0.6667, 0.4801], ["N", 0.3333, 1.0, 0.4801], ["N", 0.1667, 0.1667, 0.4801], ["N", 0.3333, 0.5, 0.4801], ["N", 0.5, 0.8333, 0.4801], ["N", 0.5, 0.3333, 0.4801], ["N", 0.6667, 0.6667, 0.4801], ["N", 0.8333, 1.0, 0.4801], ["N", 0.6667, 0.1667, 0.4801], ["N", 0.8333, 0.5, 0.4801], ["N", 0.0, 0.8333, 0.4801], ["N", 1.0, 0.3333, 0.4801], ["Ga", 0.1667, 0.6667, 0.4378], ["Ga", 0.3333, 1.0, 0.4378], ["Ga", 0.1667, 0.1667, 0.4378], ["Ga", 0.3333, 0.5, 0.4378], ["Ga", 0.5, 0.8333, 0.4378], ["Ga", 0.5, 0.3333, 0.4378], ["Ga", 0.6667, 0.6667, 0.4378], ["Ga", 0.8333, 1.0, 0.4378], ["Ga", 0.6667, 0.1667, 0.4378], ["Ga", 0.8333, 0.5, 0.4378], ["Ga", 0.0, 0.8333, 0.4378], ["Ga", 1.0, 0.3333, 0.4378], ["N", 0.0, 0.5, 0.424], ["N", 0.1667, 0.8333, 0.424], ["N", 0.0, 0.0, 0.424], ["N", 0.1667, 0.3333, 0.424], ["N", 0.3333, 0.6667, 0.424], ["N", 0.3333, 0.1667, 0.424], ["N", 0.5, 0.5, 0.424], ["N", 0.6667, 0.8333, 0.424], ["N", 0.5, 0.0, 0.424], ["N", 0.6667, 0.3333, 0.424], ["N", 0.8333, 0.6667, 0.424], ["N", 0.8333, 0.1667, 0.424], ["Ga", 0.0, 0.5, 0.3817], ["Ga", 0.1667, 0.8333, 0.3817], ["Ga", 0.0, 0.0, 0.3817], ["Ga", 0.1667, 0.3333, 0.3817], ["Ga", 0.3333, 0.6667, 0.3817], ["Ga", 0.3333, 0.1667, 0.3817], ["Ga", 0.5, 0.5, 0.3817], ["Ga", 0.6667, 0.8333, 0.3817], ["Ga", 0.5, 0.0, 0.3817], ["Ga", 0.6667, 0.3333, 0.3817], ["Ga", 0.8333, 0.6667, 0.3817], ["Ga", 0.8333, 0.1667, 0.3817], ["N", 0.1667, 0.6667, 0.3679], ["N", 0.3333, 1.0, 0.3679], ["N", 0.1667, 0.1667, 0.3679], ["N", 0.3333, 0.5, 0.3679], ["N", 0.5, 0.8333, 0.3679], ["N", 0.5, 0.3333, 0.3679], ["N", 0.6667, 0.6667, 0.3679], ["N", 0.8333, 1.0, 0.3679], ["N", 0.6667, 0.1667, 0.3679], ["N", 0.8333, 0.5, 0.3679], ["N", 0.0, 0.8333, 0.3679], ["N", 1.0, 0.3333, 0.3679], ["H", 0.3333, 1.0, 0.3458], ["H", 0.1667, 0.1667, 0.3458], ["H", 0.3333, 0.5, 0.3458], ["H", 0.5, 0.8333, 0.3458], ["H", 0.6667, 0.6667, 0.3458], ["H", 0.6667, 0.1667, 0.3458], ["H", 0.8333, 0.5, 0.3458], ["H", 0.0, 0.8333, 0.3458], ["H", 1.0, 0.3333, 0.3458], ["Ga", 0.9948, 0.4965, 0.9969], ["Ga", 0.1714, 0.8311, 0.0009], ["Ga", 0.0001, 0.9968, 0.9972], ["Ga", 0.1743, 0.3404, 0.0014], ["Ga", 0.3456, 0.6647, 0.0024], ["Ga", 0.3337, 0.1598, 0.0013], ["Ga", 0.5053, 0.4969, 0.0005], ["Ga", 0.6473, 0.8167, 0.0025], ["Ga", 0.4999, 0.9957, 0.0007], ["Ga", 0.6675, 0.3313, 0.9998], ["Ga", 0.8413, 0.6735, 0.001], ["Ga", 0.8329, 0.1614, 0.0061], ["N", 0.1687, 0.6592, 0.0119], ["N", 0.3337, 0.9958, 0.0152], ["N", 0.1659, 0.1662, 0.0118], ["N", 0.341, 0.4959, 0.0165], ["N", 0.4998, 0.8359, 0.0173], ["N", 0.5001, 0.3272, 0.0143], ["N", 0.6687, 0.6644, 0.0143], ["N", 0.8264, 0.9891, 0.0116], ["N", 0.6679, 0.1649, 0.0138], ["N", 0.8329, 0.4989, 0.0136], ["N", 0.0089, 0.8396, 0.0146], ["N", 0.9989, 0.3311, 0.0129], ["Ga", 0.1668, 0.6656, 0.0554], ["Ga", 0.3331, 0.9992, 0.0567], ["Ga", 0.1667, 0.1664, 0.0554], ["Ga", 0.335, 0.4996, 0.0575], ["Ga", 0.5, 0.834, 0.0581], ["Ga", 0.5, 0.3327, 0.0563], ["Ga", 0.6667, 0.6656, 0.0567], ["Ga", 0.833, 0.9972, 0.0564], ["Ga", 0.6651, 0.1666, 0.0568], ["Ga", 0.8334, 0.4997, 0.0558], ["Ga", 0.0016, 0.8345, 0.0563], ["Ga", 0.0012, 0.3353, 0.0565], ["N", 0.0, 0.5, 0.0699], ["N", 0.1667, 0.8333, 0.0699], ["N", 0.0, 0.0, 0.0699], ["N", 0.1667, 0.3333, 0.0699], ["N", 0.3333, 0.6667, 0.0699], ["N", 0.3333, 0.1667, 0.0699], ["N", 0.5, 0.5, 0.0699], ["N", 0.6667, 0.8333, 0.0699], ["N", 0.5, 0.0, 0.0699], ["N", 0.6667, 0.3333, 0.0699], ["N", 0.8333, 0.6667, 0.0699], ["N", 0.8333, 0.1667, 0.0699], ["Ga", 0.0, 0.5, 0.1122], ["Ga", 0.1667, 0.8333, 0.1122], ["Ga", 0.0, 0.0, 0.1122], ["Ga", 0.1667, 0.3333, 0.1122], ["Ga", 0.3333, 0.6667, 0.1122], ["Ga", 0.3333, 0.1667, 0.1122], ["Ga", 0.5, 0.5, 0.1122], ["Ga", 0.6667, 0.8333, 0.1122], ["Ga", 0.5, 0.0, 0.1122], ["Ga", 0.6667, 0.3333, 0.1122], ["Ga", 0.8333, 0.6667, 0.1122], ["Ga", 0.8333, 0.1667, 0.1122], ["N", 0.1667, 0.6667, 0.126], ["N", 0.3333, 1.0, 0.126], ["N", 0.1667, 0.1667, 0.126], ["N", 0.3333, 0.5, 0.126], ["N", 0.5, 0.8333, 0.126], ["N", 0.5, 0.3333, 0.126], ["N", 0.6667, 0.6667, 0.126], ["N", 0.8333, 1.0, 0.126], ["N", 0.6667, 0.1667, 0.126], ["N", 0.8333, 0.5, 0.126], ["N", 0.0, 0.8333, 0.126], ["N", 1.0, 0.3333, 0.126], ["Ga", 0.1667, 0.6667, 0.1683], ["Ga", 0.3333, 1.0, 0.1683], ["Ga", 0.1667, 0.1667, 0.1683], ["Ga", 0.3333, 0.5, 0.1683], ["Ga", 0.5, 0.8333, 0.1683], ["Ga", 0.5, 0.3333, 0.1683], ["Ga", 0.6667, 0.6667, 0.1683], ["Ga", 0.8333, 1.0, 0.1683], ["Ga", 0.6667, 0.1667, 0.1683], ["Ga", 0.8333, 0.5, 0.1683], ["Ga", 0.0, 0.8333, 0.1683], ["Ga", 1.0, 0.3333, 0.1683], ["N", 0.0, 0.5, 0.1821], ["N", 0.1667, 0.8333, 0.1821], ["N", 0.0, 0.0, 0.1821], ["N", 0.1667, 0.3333, 0.1821], ["N", 0.3333, 0.6667, 0.1821], ["N", 0.3333, 0.1667, 0.1821], ["N", 0.5, 0.5, 0.1821], ["N", 0.6667, 0.8333, 0.1821], ["N", 0.5, 0.0, 0.1821], ["N", 0.6667, 0.3333, 0.1821], ["N", 0.8333, 0.6667, 0.1821], ["N", 0.8333, 0.1667, 0.1821], ["Ga", 0.0, 0.5, 0.2244], ["Ga", 0.1667, 0.8333, 0.2244], ["Ga", 0.0, 0.0, 0.2244], ["Ga", 0.1667, 0.3333, 0.2244], ["Ga", 0.3333, 0.6667, 0.2244], ["Ga", 0.3333, 0.1667, 0.2244], ["Ga", 0.5, 0.5, 0.2244], ["Ga", 0.6667, 0.8333, 0.2244], ["Ga", 0.5, 0.0, 0.2244], ["Ga", 0.6667, 0.3333, 0.2244], ["Ga", 0.8333, 0.6667, 0.2244], ["Ga", 0.8333, 0.1667, 0.2244], ["N", 0.1667, 0.6667, 0.2382], ["N", 0.3333, 1.0, 0.2382], ["N", 0.1667, 0.1667, 0.2382], ["N", 0.3333, 0.5, 0.2382], ["N", 0.5, 0.8333, 0.2382], ["N", 0.5, 0.3333, 0.2382], ["N", 0.6667, 0.6667, 0.2382], ["N", 0.8333, 1.0, 0.2382], ["N", 0.6667, 0.1667, 0.2382], ["N", 0.8333, 0.5, 0.2382], ["N", 0.0, 0.8333, 0.2382], ["N", 1.0, 0.3333, 0.2382], ["H", 0.3333, 1.0, 0.2603], ["H", 0.1667, 0.1667, 0.2603], ["H", 0.3333, 0.5, 0.2603], ["H", 0.5, 0.8333, 0.2603], ["H", 0.6667, 0.6667, 0.2603], ["H", 0.6667, 0.1667, 0.2603], ["H", 0.8333, 0.5, 0.2603], ["H", 0.0, 0.8333, 0.2603], ["H", 1.0, 0.3333, 0.2603], ["Al", 0.2962, 0.5579, 0.888], ["N", 0.2547, 0.3846, 0.8739], ["O", 0.5483, 0.4652, 0.9618], ["O", 0.8538, 0.6064, 0.7878], ["Al", 0.6737, 0.1091, 0.7742], ["Al", 0.3292, 0.8505, 0.6619], ["O", 0.4189, 0.0317, 0.9116], ["N", 0.3479, 0.1313, 0.7998], ["Al", 0.6462, 0.1323, 0.6601], ["O", 0.753, 0.5115, 0.8631], ["Al", 0.387, 0.0355, 0.8722], ["O", 0.6888, 0.9613, 0.909], ["Al", 0.8366, 0.9967, 0.8855], ["O", 0.7082, 0.6592, 0.8177], ["O", 0.254, 0.1472, 0.7482], ["O", 0.3207, 0.8363, 0.8263], ["Ga", 0.3983, 0.5585, 0.8096], ["O", 0.8608, 0.1651, 0.7715], ["O", 0.171, 0.2476, 0.7025], ["N", 0.9728, 0.2609, 0.924], ["Al", 0.1579, 0.9947, 0.6598], ["Al", 0.6995, 0.59, 0.941], ["Al", 0.1787, 0.5763, 0.7722], ["Al", 0.6262, 0.3385, 0.8787], ["Al", 0.8612, 0.834, 0.7261], ["O", 0.7516, 0.7702, 0.7576], ["Ga", 0.4154, 0.3074, 0.7774], ["N", 0.7202, 0.2505, 0.8993], ["O", 0.6536, 0.2994, 0.9592], ["O", 0.0369, 0.2551, 0.8173], ["O", 0.4966, 0.3233, 0.9066], ["O", 0.1782, 0.8318, 0.9593], ["O", 0.689, 0.2679, 0.7974], ["N", 0.4844, 0.2065, 0.853], ["O", 0.3227, 0.6967, 0.6471], ["Al", 0.1115, 0.0817, 0.7233], ["O", 0.0125, 0.4012, 0.863], ["O", 0.4673, 0.6781, 0.9715], ["Al", 0.6852, 0.8026, 0.8281], ["O", 0.609, 0.4209, 0.6946], ["Al", 0.5175, 0.1596, 0.8137], ["O", 0.117, 0.8556, 0.7959], ["N", 0.3142, 0.1791, 0.6513], ["N", 0.3657, 0.3792, 0.8103], ["N", 0.4985, 0.7476, 0.824], ["Ga", 0.3144, 0.2216, 0.8331], ["Al", 0.5535, 0.7572, 0.7563], ["N", 0.9832, 0.9934, 0.9029], ["N", 0.0278, 0.8525, 0.7412], ["Al", 0.8412, 0.0311, 0.6592], ["Ga", 0.3219, 0.5514, 0.6679], ["Al", 0.4321, 0.8378, 0.7983], ["O", 0.2055, 0.5414, 0.8093], ["O", 0.512, 0.628, 0.6717], ["N", 0.9709, 0.4975, 0.9549], ["O", 0.5361, 0.0199, 0.8], ["O", 0.0333, 0.0465, 0.7828], ["Al", 0.9855, 0.3559, 0.6623], ["O", 0.7232, 0.8496, 0.8648], ["Ga", 0.8173, 0.143, 0.7192], ["Al", 0.512, 0.2912, 0.6647], ["N", 0.0205, 0.0505, 0.6511], ["Al", 0.1607, 0.822, 0.8306], ["N", 0.8384, 0.1898, 0.6466], ["N", 0.6819, 0.016, 0.6892], ["O", 0.8204, 0.4502, 0.7377], ["Al", 0.0904, 0.2735, 0.8547], ["O", 0.0218, 0.6449, 0.8336], ["Al", 0.3483, 0.9775, 0.9468], ["Al", 0.356, 0.5595, 0.9455], ["Al", 0.1397, 0.823, 0.7147], ["O", 0.5018, 0.9663, 0.8686], ["O", 0.487, 0.9834, 0.6443], ["Al", 0.7947, 0.4238, 0.777], ["O", 0.5465, 0.4556, 0.6445], ["N", 0.9141, 0.028, 0.7283], ["O", 0.7664, 0.5029, 0.9186], ["Al", 0.1834, 0.0275, 0.7777], ["Al", 0.3468, 0.3523, 0.9024], ["N", 0.864, 0.7035, 0.9619], ["Al", 0.0079, 0.3143, 0.7846], ["Al", 0.8451, 0.9852, 0.7694], ["N", 0.3344, 0.8662, 0.7032], ["O", 0.2288, 0.5721, 0.923], ["O", 0.1491, 0.9807, 0.6969], ["O", 0.7499, 0.7415, 0.6964], ["Al", 0.6232, 0.7755, 0.8971], ["O", 0.4577, 0.7189, 0.886], ["N", 0.1096, 0.653, 0.7453], ["O", 0.9911, 0.5074, 0.6457], ["Al", 0.1033, 0.5433, 0.8395], ["Al", 0.8379, 0.6542, 0.8903], ["Al", 0.8474, 0.6352, 0.8319], ["O", 0.5341, 0.1613, 0.6868], ["O", 0.2552, 0.5516, 0.7059], ["Al", 0.6561, 0.5817, 0.6727], ["Al", 0.0173, 0.728, 0.7681], ["Al", 0.1377, 0.3768, 0.7186], ["O", 0.1413, 0.4013, 0.7569], ["O", 0.4785, 0.9582, 0.9628], ["Al", 0.0102, 0.682, 0.9457], ["N", 0.642, 0.1594, 0.7375], ["O", 0.2388, 0.6452, 0.8639], ["Al", 0.9787, 0.5175, 0.7197], ["Al", 0.5216, 0.0298, 0.7103], ["O", 0.9886, 0.0076, 0.9575], ["O", 0.5136, 0.605, 0.7757], ["N", 0.1177, 0.1069, 0.847], ["O", 0.6581, 0.9347, 0.7663], ["Al", 0.3317, 0.7226, 0.7257], ["N", 0.1694, 0.3808, 0.6505], ["Al", 0.9951, 0.0771, 0.8173], ["O", 0.4335, 0.5225, 0.9177], ["N", 0.3649, 0.7309, 0.7656], ["O", 0.8183, 0.9526, 0.8111], ["Al", 0.8969, 0.2775, 0.8884], ["O", 0.0146, 0.6591, 0.6951], ["N", 0.9674, 0.3483, 0.7036], ["O", 0.6388, 0.2766, 0.6424], ["N", 0.1579, 0.8338, 0.6475], ["O", 0.8289, 0.6478, 0.6487], ["O", 0.9655, 0.4463, 0.7867], ["N", 0.5995, 0.4127, 0.7624], ["O", 0.9234, 0.7793, 0.8592], ["Al", 0.6742, 0.6015, 0.7782], ["Al", 0.9921, 0.6622, 0.6582], ["O", 0.2394, 0.2387, 0.9292], ["Al", 0.1783, 0.2284, 0.6637], ["O", 0.7096, 0.8681, 0.646], ["Al", 0.06, 0.9528, 0.8711], ["Al", 0.6405, 0.3449, 0.7277], ["Al", 0.0821, 0.4296, 0.9397], ["Ga", 0.6229, 0.8121, 0.6867], ["Al", 0.0577, 0.1469, 0.9281], ["Al", 0.7935, 0.3694, 0.9336], ["Al", 0.9146, 0.853, 0.9317], ["Al", 0.4111, 0.7873, 0.8544], ["O", 0.2041, 0.4303, 0.966], ["O", 0.2069, 0.927, 0.8638], ["O", 0.9974, 0.7529, 0.9127], ["N", 0.7362, 0.7233, 0.9141], ["O", 0.9026, 0.1493, 0.8668], ["O", 0.3685, 0.1391, 0.9622], ["Al", 0.4942, 0.2946, 0.9446], ["O", 0.5117, 0.7618, 0.7199], ["Al", 0.595, 0.0501, 0.9014]]}, "structure_after_r2scan": {"lattice_angstrom": [[9.567, 5.524, 0.0], [-9.567, 5.524, 0.0], [0.0, 0.0, 46.292]], "sites_fractional": [["Ga", 0.9988, 0.5031, 0.6041], ["Ga", 0.1656, 0.8372, 0.6053], ["Ga", 0.0016, 0.0121, 0.6083], ["Ga", 0.1699, 0.346, 0.6075], ["Ga", 0.3349, 0.6735, 0.606], ["Ga", 0.3323, 0.1735, 0.6083], ["Ga", 0.507, 0.4955, 0.6077], ["Ga", 0.6702, 0.8385, 0.6066], ["Ga", 0.498, 0.0009, 0.6034], ["Ga", 0.664, 0.3303, 0.6044], ["Ga", 0.8293, 0.6674, 0.6075], ["Ga", 0.8358, 0.1741, 0.6052], ["N", 0.1671, 0.6701, 0.5917], ["N", 0.3313, 0.0052, 0.5922], ["N", 0.1679, 0.1764, 0.5928], ["N", 0.3418, 0.5073, 0.5942], ["N", 0.5022, 0.8344, 0.5919], ["N", 0.4976, 0.33, 0.591], ["N", 0.6659, 0.6685, 0.5934], ["N", 0.8358, 0.0056, 0.5921], ["N", 0.6669, 0.165, 0.5904], ["N", 0.8308, 0.5019, 0.5921], ["N", 0.9964, 0.8383, 0.5936], ["N", 0.0038, 0.3402, 0.5915], ["Ga", 0.167, 0.6674, 0.5497], ["Ga", 0.3329, 0.0017, 0.5501], ["Ga", 0.1669, 0.1678, 0.5508], ["Ga", 0.3349, 0.5007, 0.551], ["Ga", 0.5008, 0.8332, 0.5499], ["Ga", 0.4987, 0.3321, 0.5498], ["Ga", 0.6664, 0.6666, 0.5508], ["Ga", 0.8343, 0.0008, 0.5503], ["Ga", 0.6671, 0.1664, 0.5492], ["Ga", 0.8326, 0.5004, 0.55], ["Ga", 0.9988, 0.8344, 0.5509], ["Ga", 0.0009, 0.3338, 0.5497], ["N", 0.0, 0.5, 0.5362], ["N", 0.1667, 0.8333, 0.5362], ["N", 0.0, 0.0, 0.5362], ["N", 0.1667, 0.3333, 0.5362], ["N", 0.3333, 0.6667, 0.5362], ["N", 0.3333, 0.1667, 0.5362], ["N", 0.5, 0.5, 0.5362], ["N", 0.6667, 0.8333, 0.5362], ["N", 0.5, 0.0, 0.5362], ["N", 0.6667, 0.3333, 0.5362], ["N", 0.8333, 0.6667, 0.5362], ["N", 0.8333, 0.1667, 0.5362], ["Ga", 0.0, 0.5, 0.4939], ["Ga", 0.1667, 0.8333, 0.4939], ["Ga", 0.0, 0.0, 0.4939], ["Ga", 0.1667, 0.3333, 0.4939], ["Ga", 0.3333, 0.6667, 0.4939], ["Ga", 0.3333, 0.1667, 0.4939], ["Ga", 0.5, 0.5, 0.4939], ["Ga", 0.6667, 0.8333, 0.4939], ["Ga", 0.5, 0.0, 0.4939], ["Ga", 0.6667, 0.3333, 0.4939], ["Ga", 0.8333, 0.6667, 0.4939], ["Ga", 0.8333, 0.1667, 0.4939], ["N", 0.1667, 0.6667, 0.4801], ["N", 0.3333, 1.0, 0.4801], ["N", 0.1667, 0.1667, 0.4801], ["N", 0.3333, 0.5, 0.4801], ["N", 0.5, 0.8333, 0.4801], ["N", 0.5, 0.3333, 0.4801], ["N", 0.6667, 0.6667, 0.4801], ["N", 0.8333, 1.0, 0.4801], ["N", 0.6667, 0.1667, 0.4801], ["N", 0.8333, 0.5, 0.4801], ["N", 0.0, 0.8333, 0.4801], ["N", 1.0, 0.3333, 0.4801], ["Ga", 0.1667, 0.6667, 0.4378], ["Ga", 0.3333, 1.0, 0.4378], ["Ga", 0.1667, 0.1667, 0.4378], ["Ga", 0.3333, 0.5, 0.4378], ["Ga", 0.5, 0.8333, 0.4378], ["Ga", 0.5, 0.3333, 0.4378], ["Ga", 0.6667, 0.6667, 0.4378], ["Ga", 0.8333, 1.0, 0.4378], ["Ga", 0.6667, 0.1667, 0.4378], ["Ga", 0.8333, 0.5, 0.4378], ["Ga", 0.0, 0.8333, 0.4378], ["Ga", 1.0, 0.3333, 0.4378], ["N", 0.0, 0.5, 0.424], ["N", 0.1667, 0.8333, 0.424], ["N", 0.0, 0.0, 0.424], ["N", 0.1667, 0.3333, 0.424], ["N", 0.3333, 0.6667, 0.424], ["N", 0.3333, 0.1667, 0.424], ["N", 0.5, 0.5, 0.424], ["N", 0.6667, 0.8333, 0.424], ["N", 0.5, 0.0, 0.424], ["N", 0.6667, 0.3333, 0.424], ["N", 0.8333, 0.6667, 0.424], ["N", 0.8333, 0.1667, 0.424], ["Ga", 0.0, 0.5, 0.3817], ["Ga", 0.1667, 0.8333, 0.3817], ["Ga", 0.0, 0.0, 0.3817], ["Ga", 0.1667, 0.3333, 0.3817], ["Ga", 0.3333, 0.6667, 0.3817], ["Ga", 0.3333, 0.1667, 0.3817], ["Ga", 0.5, 0.5, 0.3817], ["Ga", 0.6667, 0.8333, 0.3817], ["Ga", 0.5, 0.0, 0.3817], ["Ga", 0.6667, 0.3333, 0.3817], ["Ga", 0.8333, 0.6667, 0.3817], ["Ga", 0.8333, 0.1667, 0.3817], ["N", 0.1667, 0.6667, 0.3679], ["N", 0.3333, 1.0, 0.3679], ["N", 0.1667, 0.1667, 0.3679], ["N", 0.3333, 0.5, 0.3679], ["N", 0.5, 0.8333, 0.3679], ["N", 0.5, 0.3333, 0.3679], ["N", 0.6667, 0.6667, 0.3679], ["N", 0.8333, 1.0, 0.3679], ["N", 0.6667, 0.1667, 0.3679], ["N", 0.8333, 0.5, 0.3679], ["N", 0.0, 0.8333, 0.3679], ["N", 1.0, 0.3333, 0.3679], ["H", 0.3333, 1.0, 0.3458], ["H", 0.1667, 0.1667, 0.3458], ["H", 0.3333, 0.5, 0.3458], ["H", 0.5, 0.8333, 0.3458], ["H", 0.6667, 0.6667, 0.3458], ["H", 0.6667, 0.1667, 0.3458], ["H", 0.8333, 0.5, 0.3458], ["H", 0.0, 0.8333, 0.3458], ["H", 1.0, 0.3333, 0.3458], ["Ga", 0.9924, 0.4961, 0.9961], ["Ga", 0.1693, 0.8308, 0.0001], ["Ga", 0.9986, 0.9964, 0.9964], ["Ga", 0.1725, 0.3407, 0.0008], ["Ga", 0.3442, 0.6645, 0.0017], ["Ga", 0.3323, 0.1594, 0.0007], ["Ga", 0.5035, 0.4965, 0.9999], ["Ga", 0.6468, 0.8173, 0.0018], ["Ga", 0.4974, 0.9946, 0.0001], ["Ga", 0.6647, 0.3303, 0.999], ["Ga", 0.8387, 0.673, 0.0002], ["Ga", 0.8313, 0.1614, 0.005], ["N", 0.1674, 0.6593, 0.0117], ["N", 0.3317, 0.9952, 0.015], ["N", 0.1646, 0.1663, 0.0116], ["N", 0.3397, 0.496, 0.0162], ["N", 0.4988, 0.8353, 0.017], ["N", 0.4985, 0.3269, 0.0142], ["N", 0.6665, 0.664, 0.0141], ["N", 0.8258, 0.9896, 0.0116], ["N", 0.6659, 0.1643, 0.0134], ["N", 0.8306, 0.498, 0.0132], ["N", 0.0072, 0.8392, 0.0142], ["N", 0.9976, 0.3313, 0.0129], ["Ga", 0.1665, 0.6656, 0.055], ["Ga", 0.3327, 0.999, 0.0564], ["Ga", 0.1665, 0.1664, 0.055], ["Ga", 0.335, 0.4996, 0.0571], ["Ga", 0.4998, 0.834, 0.0577], ["Ga", 0.4999, 0.3327, 0.056], ["Ga", 0.6665, 0.6656, 0.0563], ["Ga", 0.8328, 0.9972, 0.0559], ["Ga", 0.665, 0.1666, 0.0563], ["Ga", 0.833, 0.4996, 0.0553], ["Ga", 0.0015, 0.8346, 0.0558], ["Ga", 0.0009, 0.3352, 0.0561], ["N", 0.0, 0.5, 0.0699], ["N", 0.1667, 0.8333, 0.0699], ["N", 0.0, 0.0, 0.0699], ["N", 0.1667, 0.3333, 0.0699], ["N", 0.3333, 0.6667, 0.0699], ["N", 0.3333, 0.1667, 0.0699], ["N", 0.5, 0.5, 0.0699], ["N", 0.6667, 0.8333, 0.0699], ["N", 0.5, 0.0, 0.0699], ["N", 0.6667, 0.3333, 0.0699], ["N", 0.8333, 0.6667, 0.0699], ["N", 0.8333, 0.1667, 0.0699], ["Ga", 0.0, 0.5, 0.1122], ["Ga", 0.1667, 0.8333, 0.1122], ["Ga", 0.0, 0.0, 0.1122], ["Ga", 0.1667, 0.3333, 0.1122], ["Ga", 0.3333, 0.6667, 0.1122], ["Ga", 0.3333, 0.1667, 0.1122], ["Ga", 0.5, 0.5, 0.1122], ["Ga", 0.6667, 0.8333, 0.1122], ["Ga", 0.5, 0.0, 0.1122], ["Ga", 0.6667, 0.3333, 0.1122], ["Ga", 0.8333, 0.6667, 0.1122], ["Ga", 0.8333, 0.1667, 0.1122], ["N", 0.1667, 0.6667, 0.126], ["N", 0.3333, 1.0, 0.126], ["N", 0.1667, 0.1667, 0.126], ["N", 0.3333, 0.5, 0.126], ["N", 0.5, 0.8333, 0.126], ["N", 0.5, 0.3333, 0.126], ["N", 0.6667, 0.6667, 0.126], ["N", 0.8333, 1.0, 0.126], ["N", 0.6667, 0.1667, 0.126], ["N", 0.8333, 0.5, 0.126], ["N", 0.0, 0.8333, 0.126], ["N", 1.0, 0.3333, 0.126], ["Ga", 0.1667, 0.6667, 0.1683], ["Ga", 0.3333, 1.0, 0.1683], ["Ga", 0.1667, 0.1667, 0.1683], ["Ga", 0.3333, 0.5, 0.1683], ["Ga", 0.5, 0.8333, 0.1683], ["Ga", 0.5, 0.3333, 0.1683], ["Ga", 0.6667, 0.6667, 0.1683], ["Ga", 0.8333, 1.0, 0.1683], ["Ga", 0.6667, 0.1667, 0.1683], ["Ga", 0.8333, 0.5, 0.1683], ["Ga", 0.0, 0.8333, 0.1683], ["Ga", 1.0, 0.3333, 0.1683], ["N", 0.0, 0.5, 0.1821], ["N", 0.1667, 0.8333, 0.1821], ["N", 0.0, 0.0, 0.1821], ["N", 0.1667, 0.3333, 0.1821], ["N", 0.3333, 0.6667, 0.1821], ["N", 0.3333, 0.1667, 0.1821], ["N", 0.5, 0.5, 0.1821], ["N", 0.6667, 0.8333, 0.1821], ["N", 0.5, 0.0, 0.1821], ["N", 0.6667, 0.3333, 0.1821], ["N", 0.8333, 0.6667, 0.1821], ["N", 0.8333, 0.1667, 0.1821], ["Ga", 0.0, 0.5, 0.2244], ["Ga", 0.1667, 0.8333, 0.2244], ["Ga", 0.0, 0.0, 0.2244], ["Ga", 0.1667, 0.3333, 0.2244], ["Ga", 0.3333, 0.6667, 0.2244], ["Ga", 0.3333, 0.1667, 0.2244], ["Ga", 0.5, 0.5, 0.2244], ["Ga", 0.6667, 0.8333, 0.2244], ["Ga", 0.5, 0.0, 0.2244], ["Ga", 0.6667, 0.3333, 0.2244], ["Ga", 0.8333, 0.6667, 0.2244], ["Ga", 0.8333, 0.1667, 0.2244], ["N", 0.1667, 0.6667, 0.2382], ["N", 0.3333, 1.0, 0.2382], ["N", 0.1667, 0.1667, 0.2382], ["N", 0.3333, 0.5, 0.2382], ["N", 0.5, 0.8333, 0.2382], ["N", 0.5, 0.3333, 0.2382], ["N", 0.6667, 0.6667, 0.2382], ["N", 0.8333, 1.0, 0.2382], ["N", 0.6667, 0.1667, 0.2382], ["N", 0.8333, 0.5, 0.2382], ["N", 0.0, 0.8333, 0.2382], ["N", 1.0, 0.3333, 0.2382], ["H", 0.3333, 1.0, 0.2603], ["H", 0.1667, 0.1667, 0.2603], ["H", 0.3333, 0.5, 0.2603], ["H", 0.5, 0.8333, 0.2603], ["H", 0.6667, 0.6667, 0.2603], ["H", 0.6667, 0.1667, 0.2603], ["H", 0.8333, 0.5, 0.2603], ["H", 0.0, 0.8333, 0.2603], ["H", 1.0, 0.3333, 0.2603], ["Al", 0.2872, 0.5557, 0.8868], ["N", 0.2484, 0.3833, 0.8734], ["O", 0.5456, 0.4635, 0.9615], ["O", 0.8501, 0.6047, 0.7867], ["Al", 0.6717, 0.1084, 0.7731], ["Al", 0.3302, 0.8489, 0.6618], ["O", 0.4153, 0.031, 0.911], ["N", 0.346, 0.1261, 0.7984], ["Al", 0.6457, 0.1286, 0.6598], ["O", 0.748, 0.5096, 0.8624], ["Al", 0.3827, 0.033, 0.8711], ["O", 0.6827, 0.9583, 0.9085], ["Al", 0.8316, 0.9941, 0.885], ["O", 0.7064, 0.6596, 0.8168], ["O", 0.2522, 0.1484, 0.7477], ["O", 0.3169, 0.834, 0.8252], ["Ga", 0.3945, 0.5547, 0.8085], ["O", 0.86, 0.165, 0.7691], ["O", 0.1696, 0.2461, 0.7019], ["N", 0.9716, 0.2603, 0.9231], ["Al", 0.1584, 0.9933, 0.6598], ["Al", 0.6945, 0.5895, 0.94], ["Al", 0.1757, 0.5758, 0.7719], ["Al", 0.6204, 0.3349, 0.8774], ["Al", 0.8604, 0.8314, 0.7256], ["O", 0.7503, 0.7697, 0.7569], ["Ga", 0.4122, 0.3031, 0.7762], ["N", 0.7164, 0.2494, 0.8985], ["O", 0.648, 0.2971, 0.9586], ["O", 0.0301, 0.252, 0.8164], ["O", 0.4932, 0.323, 0.9056], ["O", 0.1745, 0.8308, 0.9588], ["O", 0.6881, 0.265, 0.7966], ["N", 0.4806, 0.2029, 0.8518], ["O", 0.3227, 0.6949, 0.6466], ["Al", 0.1096, 0.078, 0.7229], ["O", 0.0063, 0.3994, 0.8621], ["O", 0.4636, 0.6776, 0.9707], ["Al", 0.6812, 0.8015, 0.8272], ["O", 0.6085, 0.4158, 0.694], ["Al", 0.5153, 0.1564, 0.8127], ["O", 0.1117, 0.8538, 0.7955], ["N", 0.3143, 0.1781, 0.6506], ["N", 0.3631, 0.3758, 0.809], ["N", 0.4947, 0.7451, 0.823], ["Ga", 0.3099, 0.2164, 0.8315], ["Al", 0.5513, 0.7551, 0.7557], ["N", 0.9807, 0.9929, 0.902], ["N", 0.028, 0.853, 0.7406], ["Al", 0.8406, 0.0297, 0.6602], ["Ga", 0.3211, 0.5489, 0.6676], ["Al", 0.4291, 0.8353, 0.7975], ["O", 0.2012, 0.5386, 0.8086], ["O", 0.5119, 0.6251, 0.6701], ["N", 0.9657, 0.4956, 0.9543], ["O", 0.5349, 0.017, 0.7989], ["O", 0.0292, 0.0447, 0.7816], ["Al", 0.9855, 0.3548, 0.6621], ["O", 0.7183, 0.8485, 0.864], ["Ga", 0.8166, 0.1427, 0.7193], ["Al", 0.512, 0.287, 0.6644], ["N", 0.0209, 0.0496, 0.6507], ["Al", 0.157, 0.8198, 0.8299], ["N", 0.8393, 0.1883, 0.6463], ["N", 0.6817, 0.0132, 0.6886], ["O", 0.8198, 0.4495, 0.7368], ["Al", 0.086, 0.2697, 0.8538], ["O", 0.0169, 0.6423, 0.8326], ["Al", 0.345, 0.9764, 0.946], ["Al", 0.3525, 0.5596, 0.9446], ["Al", 0.1408, 0.8207, 0.715], ["O", 0.4962, 0.9624, 0.8681], ["O", 0.4875, 0.9795, 0.6434], ["Al", 0.7905, 0.4219, 0.7763], ["O", 0.5501, 0.453, 0.6438], ["N", 0.9122, 0.0246, 0.7263], ["O", 0.7631, 0.5027, 0.9182], ["Al", 0.1799, 0.0249, 0.7769], ["Al", 0.3433, 0.3528, 0.9014], ["N", 0.8597, 0.7033, 0.9611], ["Al", 0.0044, 0.3134, 0.7838], ["Al", 0.8419, 0.9822, 0.7682], ["N", 0.3351, 0.8639, 0.7027], ["O", 0.2244, 0.571, 0.9223], ["O", 0.1516, 0.9796, 0.6967], ["O", 0.7493, 0.7373, 0.6958], ["Al", 0.6172, 0.7721, 0.8961], ["O", 0.4517, 0.7129, 0.8847], ["N", 0.1096, 0.6542, 0.7445], ["O", 0.9925, 0.5067, 0.6451], ["Al", 0.0979, 0.5407, 0.8385], ["Al", 0.8332, 0.6526, 0.8895], ["Al", 0.8439, 0.634, 0.8313], ["O", 0.5294, 0.1532, 0.6854], ["O", 0.2534, 0.549, 0.705], ["Al", 0.6548, 0.5772, 0.6726], ["Al", 0.0143, 0.7266, 0.7677], ["Al", 0.1371, 0.3748, 0.7184], ["O", 0.1391, 0.4006, 0.7563], ["O", 0.4733, 0.9554, 0.9625], ["Al", 0.0054, 0.6807, 0.9449], ["N", 0.6406, 0.1607, 0.7364], ["O", 0.232, 0.6449, 0.8632], ["Al", 0.9787, 0.5164, 0.7195], ["Al", 0.5224, 0.0273, 0.7099], ["O", 0.9858, 0.0075, 0.9569], ["O", 0.5118, 0.6023, 0.7747], ["N", 0.1128, 0.1052, 0.8458], ["O", 0.6567, 0.935, 0.7641], ["Al", 0.3306, 0.7195, 0.7253], ["N", 0.1691, 0.379, 0.6496], ["Al", 0.9899, 0.0746, 0.8161], ["O", 0.4316, 0.521, 0.9177], ["N", 0.3636, 0.729, 0.7649], ["O", 0.8126, 0.9515, 0.8097], ["Al", 0.8932, 0.2762, 0.8876], ["O", 0.0164, 0.658, 0.6946], ["N", 0.967, 0.3472, 0.703], ["O", 0.6382, 0.2723, 0.6418], ["N", 0.1589, 0.833, 0.6469], ["O", 0.8311, 0.6468, 0.6481], ["O", 0.9627, 0.4458, 0.7853], ["N", 0.5993, 0.4115, 0.7619], ["O", 0.919, 0.7774, 0.8585], ["Al", 0.6717, 0.5992, 0.7775], ["Al", 0.9937, 0.6615, 0.658], ["O", 0.2383, 0.2379, 0.9285], ["Al", 0.1786, 0.227, 0.6635], ["O", 0.7119, 0.868, 0.6456], ["Al", 0.0558, 0.9516, 0.8699], ["Al", 0.6394, 0.3425, 0.7278], ["Al", 0.0781, 0.4283, 0.9392], ["Ga", 0.6221, 0.8079, 0.6864], ["Al", 0.0563, 0.1464, 0.927], ["Al", 0.7865, 0.3675, 0.9327], ["Al", 0.9112, 0.8529, 0.9307], ["Al", 0.4066, 0.7845, 0.8534], ["O", 0.2009, 0.4308, 0.9656], ["O", 0.2025, 0.9255, 0.863], ["O", 0.993, 0.7511, 0.912], ["N", 0.733, 0.723, 0.9132], ["O", 0.8982, 0.1472, 0.8665], ["O", 0.3649, 0.1375, 0.9618], ["Al", 0.4878, 0.2928, 0.9435], ["O", 0.5097, 0.7556, 0.719], ["Al", 0.5911, 0.0487, 0.9006]]}, "definitions": "The barrier for holes is the channel's valence edge less the insulator's, and that for electrons is the insulator's conduction edge less the channel's. By our own rule, the glass's valence edge passes over one filled level for every 20 anions, which in oxides usually puts it 0.2 to 0.7 eV under the highest, and with nitrogen can put it further. Its conduction edge passes over up to as many empty levels that are spread over fewer than ten atoms.", "run_times": ["r²SCAN and HSE06 on the channel's crystal (4 atoms): 11 s on 16 vCPUs (Intel Xeon).", "melt, quench and vibrations of the glass with PET-MAD, 6 runs (129 atoms): 2,273 to 2,385 s each on 4 vCPUs (AMD EPYC).", "r²SCAN relaxation of the glass in the DFT code, 6 runs (129 atoms): 110 to 417 s each on 16 vCPUs (AMD EPYC, Intel Xeon).", "levels of the glass in the DFT code, once with HSE06 and twice with dielectric-dependent PBE0, 6 runs (129 atoms): 195 to 565 s each on 16 vCPUs (Intel Xeon).", "melt and quench of the insulator on the channel with PET-MAD, 10 runs (314 atoms): 904 to 1,890 s each on 16 vCPUs (AMD EPYC, Intel Xeon).", "r²SCAN relaxation of the stack in the DFT code, 10 runs (404 atoms): 297 to 702 s each on 16 vCPUs (AMD EPYC, Intel Xeon)."]}